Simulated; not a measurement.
{"formula": "PdAg3Zn4", "space_group": "Pmna", "property": "orbital make-up of the electronic states", "method": {"name": "r²SCAN, with Löwdin's projections of the states", "program": "our DFT code", "known_error": "In our tests on 61 crystals, our DFT code and VASP agreed within 0.05 eV on a centre and 1 point on a share nine times in ten, but another choice of orbitals often changes a share by 10 to 60% of itself, and typically moves a centre by 0.1 eV, or by 0.3 for an early metal's d and 0.7 for a metal's p."}, "notes": ["Our DFT code projects the states on free atoms' orbitals, made orthogonal by Löwdin's method, and our own script averages over energy, so counts and shares are approximate.", "A shell's centre is the mean energy of the middle 80% of its filled states, over all its element's atoms, and its marks are the means around their 10% and 90% points. Its count includes its share of the bonds, so a formally empty shell has one too.", "In our tests against measurement (in arXiv:1505.05245 and arXiv:2007.11150), r²SCAN put the d states of Zn and Cd 1.6 to 3.2 eV too high.", "Energies are from the Fermi level, and states are counted down to −12 eV, or −17 for Zn 3d. A shell may have gaps between its marks, so its centre is a mean and needn't be a level. Weight in a distant band can pull a mark far out, and the centre too.", "Densities of states are of both spins, and are converged to about 5%, except beside narrow peaks and in dips. Those at the Fermi level are averaged over about 0.1 eV, so beside a steep edge they take in its tail."], "caution": "Some of these results are doubtful; see the notes after them.", "structure": {"cell": {"a": 7.997, "b": 5.629, "c": 5.443}, "sites": [["Pd", "2a", 0, 0, 0], ["Ag", "2d", 0, 0.5, 0], ["Ag", "4g", 0.25, 0.2582, 0.25], ["Zn", "2b", 0.5, 0, 0], ["Zn", "2c", 0.5, 0.5, 0], ["Zn", "4g", 0.25, 0.7687, 0.25]], "relaxed_in": "r²SCAN", "starting_structure": "a calculated one from the Alexandria database"}, "values": {"filled_shells": {"Pd 4d": {"electrons_per_atom": 9.6, "centre_eV": -2.92, "lower_mark_eV": -5.2, "upper_mark_eV": -1.8}, "Ag 4d": {"electrons_per_atom": 9.9, "centre_eV": -5.31, "lower_mark_eV": -6.7, "upper_mark_eV": -3.9}, "Zn 3d": {"electrons_per_atom": 10.0, "centre_eV": -7.75, "lower_mark_eV": -8.2, "upper_mark_eV": -7.1}}, "states_at_the_fermi_level_per_eV_per_atom": 0.26, "mean_states_per_eV_per_atom_in_ranges_from_the_fermi_level": {"−1.5 to 0 eV": 0.29, "−0.3 to 0 eV": 0.25, "0 to 0.3 eV": 0.28, "0 to 1.5 eV": 0.25}, "shares_at_the_fermi_level_percent": {"Pd 4d": 8, "Ag 4d": 6, "Zn 3d": 1, "the rest": 85}, "states_at_the_fermi_level_per_eV_per_atom_of_its_element": {"Pd 4d": 0.17, "Ag 4d": 0.04, "Zn 3d": 0.005}}, "ground_state": {"method": "r²SCAN", "program": "our DFT code", "energy_above_hull_meV_per_atom": 79, "magnetic_order": "none"}, "notes_on_the_results": {"notes": ["Within 1.5 eV of the Fermi level the density of states, per eV and atom and averaged over about 0.1 eV, is highest (0.41) at −0.90 eV. Within 1.5 eV of the Fermi level it is lowest (0.22) at +0.90 eV.", "The rest of the states lies in shells that aren't named, such as most elements' outer s, or in no orbital, as between the atoms. At the Fermi level it is so large that the named shells are a poor description. Most metals' empty p shells aren't projected on, so their neighbours' counts and shares take in part of that weight."]}, "run_times": {"this_property": ["Our DFT code, r²SCAN single point with density of states (16 atoms, 245 k-points, 1,296-point k-mesh for the density of states): 33 s on 16 vCPUs (AMD EPYC)."]}}